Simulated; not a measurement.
{"formula": "Ba2Ag2ZnO2Se2", "space_group": "Cmce", "property": "phonon spectrum", "method": {"name": "harmonic phonons by finite displacements in r²SCAN", "program": "Our DFT code for the forces and phonopy 4.13 for the interpolation, with our own scripts for the force constants and sums", "known_error": "In our tests of r²SCAN, 11 of 136 crystals with a measured structure had an imaginary mode, and in 7 crystals whose lowest mode was at 20i to 73i cm⁻¹, VASP's lay within 9 cm⁻¹ of it."}, "notes": ["The force constants are from frozen waves at 6 distinct wavevectors, on a superlattice that is at least 12 Å across.", "The LO–TO splitting is from Born charges and ε∞ found by perturbation theory in our DFT code with r²SCAN.", "The optical frequencies at Γ are without the shift of the longitudinal modes.", "The zone's boundary is listed only where a wave doubles the cell.", "The dispersion's lines are in the reciprocal axes of the conventional cell, and run from Γ up to the wave that doubles the primitive cell. A point with * is interpolated, which is least sure for the lowest branches, and can make a real mode imaginary. At ζ = 0 the longitudinal modes have their shift for that direction.", "A negative frequency is an imaginary one.", "Wavevectors q are in the reciprocal axes of the conventional cell.", "The remaining notes are on the crystal's structure and ground state.", "r²SCAN puts Cu's and Ag's filled d levels too high, so such a compound's gap is typically 0.6 to 1.1 eV too narrow, and can close."], "caution": "Some of these results are doubtful; see the notes after them.", "values": {"has_imaginary_modes": true, "most_imaginary_frequency_cm-1": -37, "most_imaginary_at": "Γ", "highest_frequency_cm-1": 622, "optical_frequencies_at_gamma_cm-1": [-37, -35, 45, 45, 48, 48, 55, 57, 57, 57, 65, 66, 67, 69, 78, 82, 82, 96, 97, 105, 106, 106, 108, 117, 120, 132, 132, 132, 137, 137, 142, 145, 145, 147, 148, 152, 156, 158, 166, 187, 207, 207, 217, 283, 283, 315, 367, 402, 581, 596, 596], "highest_longitudinal_frequency_at_gamma_cm-1": 609, "frequencies_at_zone_boundary_cm-1": {"q = (1, 0, 0)": [-37, -35, 31, 31, 34, 34, 45, 45, 51, 53, 55, 57, 65, 67, 67, 67, 69, 72, 72, 78, 96, 97, 105, 107, 109, 109, 117, 128, 128, 137, 138, 139, 142, 145, 145, 147, 148, 152, 156, 158, 159, 164, 187, 207, 207, 218, 283, 283, 367, 387, 402, 581, 596, 596], "q = (1/2, 1/2, 1/2)": [6, 6, 50, 50, 55, 55, 55, 55, 56, 56, 62, 62, 64, 64, 71, 71, 74, 74, 78, 78, 84, 84, 116, 116, 117, 117, 124, 124, 127, 127, 128, 128, 134, 134, 134, 134, 154, 154, 155, 155, 177, 177, 239, 239, 243, 243, 264, 264, 320, 320, 531, 531, 601, 601], "q = (0, 0, 1/2)": [22, 22, 43, 43, 48, 48, 57, 57, 58, 58, 61, 61, 61, 61, 67, 67, 84, 84, 86, 86, 89, 89, 106, 106, 113, 113, 129, 129, 129, 129, 130, 130, 143, 143, 144, 144, 145, 145, 151, 151, 167, 167, 207, 207, 243, 243, 269, 269, 336, 336, 497, 497, 620, 620], "q = (1/2, 1/2, 0)": [23, 23, 42, 42, 49, 49, 53, 53, 60, 60, 62, 62, 63, 63, 67, 67, 85, 85, 86, 86, 88, 88, 106, 106, 114, 114, 127, 127, 129, 129, 132, 132, 136, 136, 144, 144, 150, 150, 151, 151, 167, 167, 207, 207, 243, 243, 271, 271, 335, 335, 497, 497, 620, 620], "q = (1, 0, 1/2)": [25, 25, 41, 41, 48, 48, 54, 54, 60, 60, 62, 62, 64, 64, 68, 68, 85, 85, 86, 86, 87, 87, 107, 107, 114, 114, 126, 126, 130, 130, 131, 131, 134, 134, 144, 144, 151, 151, 152, 152, 167, 167, 207, 207, 243, 243, 273, 273, 334, 334, 497, 497, 619, 619]}, "dispersion_cm-1": {"(ζ, 0, 0)": {"ζ = 0": [-37, -35, 0, 0, 0, 45, 45, 48, 48, 55, 57, 57, 57, 65, 67, 69, 77, 78, 82, 82, 96, 97, 105, 106, 106, 109, 117, 132, 132, 132, 137, 137, 142, 145, 145, 147, 148, 152, 156, 158, 158, 166, 187, 207, 207, 217, 283, 283, 367, 387, 402, 581, 596, 596], "ζ = 1/2*": [-36, -36, 17, 18, 27, 43, 43, 45, 45, 56, 56, 62, 62, 65, 66, 69, 70, 78, 78, 78, 96, 96, 106, 107, 107, 108, 117, 130, 130, 135, 138, 138, 142, 145, 145, 145, 150, 150, 157, 157, 159, 165, 187, 207, 207, 218, 283, 283, 367, 387, 402, 581, 596, 596], "ζ = 1": [-37, -35, 31, 31, 34, 34, 45, 45, 51, 53, 55, 57, 65, 67, 67, 67, 69, 72, 72, 78, 96, 97, 105, 107, 109, 109, 117, 128, 128, 137, 138, 139, 142, 145, 145, 147, 148, 152, 156, 158, 159, 164, 187, 207, 207, 218, 283, 283, 367, 387, 402, 581, 596, 596]}, "(0, ζ, 0)": {"ζ = 0": [-37, 0, 0, 0, 5, 45, 45, 48, 51, 55, 57, 57, 57, 65, 66, 67, 69, 78, 82, 82, 96, 97, 105, 106, 108, 117, 117, 120, 132, 132, 135, 137, 137, 142, 145, 145, 147, 152, 153, 156, 166, 187, 187, 207, 207, 217, 283, 315, 315, 367, 402, 581, 596, 609], "ζ = 1/2*": [20, 27, 41, 43, 48, 48, 54, 57, 58, 60, 61, 61, 62, 64, 67, 68, 85, 85, 86, 86, 87, 88, 106, 107, 113, 114, 127, 128, 129, 129, 130, 132, 134, 142, 143, 144, 145, 151, 151, 152, 167, 167, 206, 207, 243, 243, 268, 274, 334, 336, 497, 497, 619, 620], "ζ = 1": [-37, -35, 31, 31, 34, 34, 45, 45, 51, 53, 55, 57, 65, 67, 67, 67, 69, 72, 72, 78, 96, 97, 105, 107, 109, 109, 117, 128, 128, 137, 138, 139, 142, 145, 145, 147, 148, 152, 156, 158, 159, 164, 187, 207, 207, 218, 283, 283, 367, 387, 402, 581, 596, 596]}, "(0, 0, ζ)": {"ζ = 0": [-35, -12, 0, 0, 0, 45, 45, 48, 51, 55, 57, 57, 57, 65, 66, 67, 69, 78, 82, 82, 96, 97, 106, 106, 108, 117, 117, 120, 132, 132, 135, 137, 137, 142, 145, 147, 148, 148, 152, 158, 166, 187, 187, 207, 207, 217, 283, 315, 315, 367, 402, 581, 596, 609], "ζ = 1/4*": [-19, 21, 28, 30, 44, 45, 47, 51, 53, 57, 58, 61, 62, 66, 67, 67, 68, 73, 82, 89, 90, 94, 109, 110, 114, 114, 116, 123, 129, 137, 137, 138, 138, 139, 143, 143, 147, 149, 150, 156, 160, 181, 205, 206, 207, 237, 272, 300, 317, 358, 437, 549, 614, 614], "ζ = 1/2": [22, 22, 43, 43, 48, 48, 57, 57, 58, 58, 61, 61, 61, 61, 67, 67, 84, 84, 86, 86, 89, 89, 106, 106, 113, 113, 129, 129, 129, 129, 130, 130, 143, 143, 144, 144, 145, 145, 151, 151, 167, 167, 207, 207, 243, 243, 269, 269, 336, 336, 497, 497, 620, 620]}}, "density_of_states": {"bin_width_cm-1": 40, "percent_of_modes": [4, 28, 16, 25, 3, 5, 4, 2, 3, 0, 0, 1, 1, 1, 1, 3], "percent_imaginary": 1.7}, "mean_frequency_cm-1": null, "zero_point_energy_meV_per_atom": null, "vibrational_entropy_J_per_K_mol_atoms": null, "isochoric_heat_capacity_J_per_K_mol_atoms": null}, "structure": {"cell": {"a": 20.159, "b": 6.063, "c": 6.063}, "sites": [["Ag", "8e", 0.25, 0.2476, 0.25], ["Ba", "8d", 0.4131, 0, 0], ["Zn", "4a", 0, 0, 0], ["O", "8f", 0, 0.2156, 0.2156], ["Se", "8d", 0.163, 0, 0]], "relaxed_in": "r²SCAN", "starting_structure": "a calculated one from the Materials Project"}, "ground_state": {"method": "r²SCAN", "program": "our DFT code", "energy_above_hull_meV_per_atom": 21, "magnetic_order": "none"}, "notes_on_the_results": {"notes": ["There are imaginary modes at 2 of the 6 wavevectors that were calculated. The lowest calculated mode is 37i cm⁻¹ at Γ. It has 58% of its kinetic energy on Zn and 32% on Ba, and moves the atoms mostly along b. Zn moves furthest. So the crystal would distort at 0 K, unless zero-point motion prevents it. Heat can make such a structure stable, which harmonic phonons can't show.", "The sums over the modes don't count as values, since they need every mode to be real. With every imaginary mode, which is 1.7% of all, taken as a real one of the same size, the sums over the zone give a mean frequency of 155 cm⁻¹, a zero-point energy of 28.9 meV per atom, and at 298 K an entropy of 40.5 and a heat capacity of 23.3 J/(K·mol of atoms). The lowest gap in the spectrum runs from 387 to 402 cm⁻¹."]}, "run_times": {"this_property": ["Our DFT code, r²SCAN single point (18 atoms, 96 k-points): 52 s on 4 vCPUs (AMD EPYC).", "Our DFT code, r²SCAN single point, 75 runs: from 17 s (18 atoms, 96 k-points) to 66 s (36 atoms, 48 k-points) on 16 vCPUs, summing to 53 min.", "Our DFT code, r²SCAN DFPT permittivity and Born charges with their ground state (18 atoms, 48 k-points, further k-points of its own for the field's response): 38 s on 16 vCPUs (AMD EPYC).", "phonopy, phonon spectrum and thermal properties from given force constants (18 atoms): 4 s on 4 vCPUs (Intel Xeon).", "phonopy, phonon density of states from given force constants (18 atoms): 2 s on 4 vCPUs (Intel Xeon).", "phonopy, phonon dispersion from given force constants (18 atoms): 1 s on 4 vCPUs (Intel Xeon).", "Together these used 14 vCPU-hours."]}}